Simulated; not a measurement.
{"formula": "K6U2Mo4O21", "space_group": "P-1", "property": "electric field gradients and quadrupole couplings", "method": {"name": "r²SCAN", "program": "dft", "known_error": "In our tests on 74 crystals, 83 quadrupole couplings of various elements lay typically 10% from the measured ones, and within 25% four times in five, though small ones can be far off."}, "notes": ["The gradients are for atoms at rest. Vzz is the tensor's principal value of largest size. A coupling is the size of eQVzz/h, for the isotope's tabulated quadrupole moment Q (Stone, IAEA, INDC(NDS)-0833, 2021). A site's number counts its element's sites in the structure's order. The gradients are calculated with harder PAW data than usual, which can change the gradients at elements other than U by about a tenth.", "Spin–orbit coupling is left out, which can move the gradients at and beside U. In our tests it moved some heavy elements' by next to nothing, and Bi's in Bi₂Se₃ by over half.", "The remaining notes are on the crystal's structure and ground state.", "Where empty 5f levels set the gap, that in r²SCAN can be far narrower than a hybrid functional's, and we haven't tested it against measurement.", "With spin–orbit coupling a gap in r²SCAN is usually too narrow, so it needn't be nearer the real one than the gap without."], "caution": "Some of these results are doubtful; see the notes after them.", "values": {"sites": {"K1": {"Vzz_1e21_V_per_m2": -1.85, "asymmetry": 0.53, "isotope": "39K", "quadrupole_coupling_size_MHz": 2.7, "highest_NQR_line_MHz": 1.41}, "K2": {"Vzz_1e21_V_per_m2": -1.94, "asymmetry": 0.83, "isotope": "39K", "quadrupole_coupling_size_MHz": 2.83, "highest_NQR_line_MHz": 1.57}, "K3": {"Vzz_1e21_V_per_m2": 1.8, "asymmetry": 0.92, "isotope": "39K", "quadrupole_coupling_size_MHz": 2.62, "highest_NQR_line_MHz": 1.48}, "U": {"Vzz_1e21_V_per_m2": 82.4, "asymmetry": 0.37, "Vzz_axis": "towards a neighbouring O"}, "Mo1": {"Vzz_1e21_V_per_m2": 4.3, "asymmetry": 0.89, "isotope": "95Mo", "quadrupole_coupling_size_MHz": 2.29, "highest_NQR_line_MHz": 0.615}, "Mo2": {"Vzz_1e21_V_per_m2": 2.69, "asymmetry": 0.44, "isotope": "95Mo", "quadrupole_coupling_size_MHz": 1.43, "highest_NQR_line_MHz": 0.415}, "O1": {"Vzz_1e21_V_per_m2": -1.38, "asymmetry": 0.2, "isotope": "17O", "quadrupole_coupling_size_MHz": 0.855, "highest_NQR_line_MHz": 0.255}, "O2": {"Vzz_1e21_V_per_m2": 1.44, "asymmetry": 0.41, "isotope": "17O", "quadrupole_coupling_size_MHz": 0.889, "highest_NQR_line_MHz": 0.259}, "O3": {"Vzz_1e21_V_per_m2": 2.68, "asymmetry": 0.14, "isotope": "17O", "quadrupole_coupling_size_MHz": 1.66, "highest_NQR_line_MHz": 0.496}, "O4": {"Vzz_1e21_V_per_m2": -1.45, "asymmetry": 0.79, "isotope": "17O", "quadrupole_coupling_size_MHz": 0.899, "highest_NQR_line_MHz": 0.246}, "O5": {"Vzz_1e21_V_per_m2": -1.11, "asymmetry": 0.52, "isotope": "17O", "quadrupole_coupling_size_MHz": 0.688, "highest_NQR_line_MHz": 0.197}, "O6": {"Vzz_1e21_V_per_m2": 2.83, "asymmetry": 0.34, "isotope": "17O", "quadrupole_coupling_size_MHz": 1.75, "highest_NQR_line_MHz": 0.513}, "O7": {"Vzz_1e21_V_per_m2": -1.64, "asymmetry": 0.65, "isotope": "17O", "quadrupole_coupling_size_MHz": 1.01, "highest_NQR_line_MHz": 0.284}, "O8": {"Vzz_1e21_V_per_m2": -1.39, "asymmetry": 0.59, "isotope": "17O", "quadrupole_coupling_size_MHz": 0.858, "highest_NQR_line_MHz": 0.243}, "O9": {"Vzz_1e21_V_per_m2": 1.24, "asymmetry": 0.58, "isotope": "17O", "quadrupole_coupling_size_MHz": 0.769, "highest_NQR_line_MHz": 0.218}, "O10": {"Vzz_1e21_V_per_m2": 2.27, "asymmetry": 0.98, "isotope": "17O", "quadrupole_coupling_size_MHz": 1.4, "highest_NQR_line_MHz": 0.372}, "O11": {"Vzz_1e21_V_per_m2": 2.85, "asymmetry": 0.45, "isotope": "17O", "quadrupole_coupling_size_MHz": 1.77, "highest_NQR_line_MHz": 0.511}}}, "structure": {"cell": {"a": 7.912, "b": 7.824, "c": 10.382, "alpha": 84.42, "beta": 72.15, "gamma": 80.91}, "sites": [["K", "2i", 0.163, 0.7949, 0.4744], ["K", "2i", 0.2747, 0.0954, 0.1626], ["K", "2i", 0.3938, 0.4315, 0.7757], ["U", "2i", 0.2189, 0.9835, 0.8155], ["Mo", "2i", 0.1501, 0.6502, 0.11], ["Mo", "2i", 0.3641, 0.2438, 0.4694], ["O", "1a", 0, 0, 0], ["O", "2i", 0.0736, 0.9391, 0.7203], ["O", "2i", 0.0868, 0.2815, 0.818], ["O", "2i", 0.1966, 0.1508, 0.4345], ["O", "2i", 0.1956, 0.4271, 0.1271], ["O", "2i", 0.2317, 0.7048, 0.9316], ["O", "2i", 0.2697, 0.7401, 0.1979], ["O", "2i", 0.2994, 0.4645, 0.4937], ["O", "2i", 0.3747, 0.0384, 0.8975], ["O", "2i", 0.4102, 0.141, 0.6195], ["O", "2i", 0.4375, 0.7763, 0.6722]], "relaxed_in": "r²SCAN", "starting_structure": "a measured one from the Crystallography Open Database"}, "ground_state": {"method": "r²SCAN", "program": "dft", "energy_above_hull_meV_per_atom": 0, "magnetic_order": "none"}, "notes_on_the_results": {"notes": ["Where the asymmetry is near 1, Vzz's sign and axis say little.", "The remaining notes are on the crystal's structure and ground state.", "The ground state's band edges weren't searched for again with spin–orbit coupling, so its gap with that may be too wide."]}, "run_times": {"this_property": ["r²SCAN single point with electric field gradients (33 atoms, 72 k-points, 800 eV cutoff): 82 s on 16 vCPUs (AMD EPYC)."]}}